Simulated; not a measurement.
{"formula": "Sc8C5", "space_group": "C2/m", "property": "optical response and colour of a metal", "method": {"name": "r²SCAN", "program": "dft", "known_error": "In our tests on 21 metals, its reflectance near 633 nm missed the measured one by 4 percentage points in the median, but by 19 to 28 in copper, TiN and AuAl₂, and in an earlier test by 38 in VN."}, "notes": ["The spectrum is that of independent particles, without local fields or spin–orbit coupling. The free electrons' damping isn't calculated, but taken as 0.1 eV. The transitions between bands are smeared by 0.1 eV, and their lifetimes, which would smooth peaks and dips, are left out.", "A reflectance is a flat surface's at normal incidence, and the colour is that of its mirror reflection in daylight. They and ε are means over polarisations. The film is free-standing and has that mean ε, and the sunlight is AM1.5G. The sphere is far smaller than the wavelength, and a value for a range is a mean over photon energy.", "The lowest plasmon is taken as the first energy at which ε₁ rises through zero with an ε₂ under 2, or under 5 if that zero is sharp. The strongest peak of energy loss can lie far higher. Over 8 eV ε₁ often grazes zero, so the plasmon can be many eV wide, and another zero could have counted. Its energy hasn't been tested against measurement."], "values": {"unscreened_plasma_energy_of_free_electrons_eV": 1.42, "least_unscreened_plasma_energy_over_polarisations_eV": 1.09, "polarisation_of_plasmon_and_onset": "in the direction in which the crystal conducts best", "lowest_plasmon_eV": 14.3, "interband_onset_eV": null, "reflectance_percent": {"450 nm": 34, "550 nm": 37, "633 nm": 41, "650 nm": 43}, "permittivity_at_633_nm": {"ε1": 4.3, "ε2": 12}, "interband_ε2": {"0.5 eV": 20, "0.75 eV": 13, "1 eV": 8.4, "1.25 eV": 9.8, "1.5 eV": 13, "2 eV": 11, "3 eV": 8.1, "5 eV": 6.0}, "colour_CIELAB": {"L*": 68, "a*": 0, "b*": 4, "C*": 4}, "sunlight_absorbed_by_an_opaque_piece_percent": 61, "daylight_through_a_10_nm_film_percent": 39, "width_of_hyperbolic_range_eV": 0.0, "absorption_of_a_small_sphere_in_water_um2_per_um3": {"400 to 700 nm": 16, "700 to 1350 nm": 4.6}, "mean_interband_ε2_from_800_to_2500_nm": 12}, "structure": {"cell": {"a": 11.131, "b": 6.609, "c": 7.956, "beta": 133.67}, "sites": [["Sc", "4i", 0.018, 0, 0.3183], ["Sc", "4i", 0.4708, 0, 0.6622], ["Sc", "8j", 0.2196, 0.2363, 0.1657], ["C", "2a", 0, 0, 0], ["C", "4h", 0, 0.255, 0.5], ["C", "4i", 0.2731, 0, 0.0027]], "relaxed_in": "r²SCAN", "starting_structure": "a calculated one from the Alexandria database"}, "ground_state": {"method": "r²SCAN", "program": "dft", "energy_above_hull_meV_per_atom": 60, "magnetic_order": "none"}, "notes_on_the_results": {"notes": ["The free electrons' plasma energy is 1.42 eV (1.7 along a, 1.4 along b and 1.1 perpendicular to the ab plane). The plasmon is given for light polarised in the direction in which the crystal conducts best. That polarisation's ε₁ first rises through zero at 0.39 eV, but with an ε₂ of 26 that is too damped to count as a plasmon. The lowest zero that is sharp, or has little loss, is the plasmon at 14.30 eV.", "Up to 8 eV, the mean ε₂ of the transitions between bands has local peaks of 16 at 1.7 eV and 11 at 3.9 eV. For light polarised in the direction in which the crystal conducts best, the ε₂ of the transitions between bands is already over 1 at 0.3 eV, the lowest energy that is looked at, so no onset is given. A clear window, in which it stays under 1 just above the plasmon, is looked for only where the plasmon lies under 5 eV.", "At 633 nm, depending on the polarisation, the reflectance runs from 38 to 45%, a contrast of 7 points.", "The absorption of a small sphere of it in water has no strong, clear peak between 0.5 and 5 eV, but rises to 55 μm² per μm³ by 5 eV. The sphere's plasmon needs ε₁ near −3.5 and a small ε₂.", "From 5.86 eV to 6.67 eV, ε₁ is negative for one polarisation and positive for another, and that is the widest of several such stretches. But to count as hyperbolic it has to be larger in size than ε₂ in both, and no such range is 0.05 eV wide. Within that stretch it comes nearest at 6.37 eV, where ε is −1.2 + 6.2i at 15° from a and 1.1 + 5.9i at 59° from c."]}, "run_times": {"this_property": ["r²SCAN single point with independent-particle optics (13 atoms, 288 k-points, 104 empty bands): 14 min on 16 vCPUs (AMD EPYC)."]}}